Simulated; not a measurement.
{"material": "amorphous SiO₂/largely crystalline HfO₂ with an oxide layer of 75% Dy and 25% B", "family": "dipole layers between amorphous silica and largely crystalline hafnia", "design": {"dopant": "Dy", "codopant": "B", "share": 25}, "added_cations_1e14_per_cm2": {"B": 1.81, "Dy": 5.44}, "method": "Learned potentials made this structure. NEP89 quenched the two films, and PET-MAD relaxed them, and then, with every mass set to 25 u, melted the middle of the stack at 5000 K, held it at 3200 K for 4.5 ps, cooled it to 1400 K in 9 ps and then to 100 K, and relaxed it. r²SCAN in our DFT code at 500 eV (PAW, Γ point, dipole correction) then relaxed it for up to 12 steps, towards 0.12 eV/Å. Atoms tagged 0 stayed where the potentials put them, and those tagged 2 moved as one body. The undoped stacks' and crystalline oxides' values were calculated beforehand in our DFT code, with the same PAW files. A threshold shift is the vacuum step of a blank, which is the same stack with a layer of HfO₂, less this stack's. The learned potential is poor for open 4f shells, so it melted Y in place of Dy, and only the DFT relaxation tells the two apart. There Dy is trivalent, with its 4f electrons held in the core, so their levels are left out of the gap.", "check_against_measurements": "This method missed its check: for six elements, differences between mean shifts were 0.32 V off, where 0.25 was allowed and predicting no change gives 0.44. That supports a large change's direction, and not its size. The other quantities are unchecked. No measured shift was compared for B. Measured with Dy alone, in other stacks: about −0.25 V from a 1 nm cap, of which an unknown share reached the interface (Van Elshocht et al., Journal of Vacuum Science and Technology B 27, 209, 2009).", "limits": "There is no silicon channel, gate metal or fixed charge, and the layer was put at the interface by hand. The potentials have no explicit long-range electrostatics. PET-MAD's energies favour large dipoles more than r²SCAN's do, so it probably exaggerates differences between layers. The slab's free faces can set its gap. The melt's height is fixed by an assumed volume for each oxide, which the added thickness mostly repeats.", "note": "This is one small glass. Its step scatters from glass to glass by 0.6 to 1.2 V, depending on the layer, so only the mean of many is a prediction. A state's shares are as our DFT code divides it among the atoms, and another division would give other shares.", "caution": "Some of these results are doubtful; see the notes after them.", "zero_of_the_shifts": "The blank only adds HfO₂ to HfO₂, which should shift nothing, yet its vacuum step lies 0.26 ± 0.05 V from that of the stack with no layer, for an unknown cause. So the zero of these shifts is unsure by about that much, and those from the blank were mostly more negative than the measured ones. This layer's mean shift is negative from the blank and positive from the stack with no layer, so the calculation doesn't show which way it moves a threshold.", "threshold_shift_of_all_cells_V": {"mean": -0.259, "standard_error": 0.069, "cells": 128, "mean_from_the_stack_with_no_layer": 0.006}, "r2SCAN": {"vacuum_step_hafnia_less_silica_eV": -0.96, "slab_gap_eV": 4.071, "highest_filled_state_shares": {"O": 0.94, "Si": 0.0, "Hf": 0.02, "Dy": 0.02, "B": 0.01}, "lowest_empty_state_shares": {"O": 0.39, "Si": 0.0, "Hf": 0.6, "Dy": 0.0, "B": 0.0}, "threshold_shift_V": -0.629, "largest_force_left_eV_per_angstrom": 0.396, "dopants": {"B": {"effective_coordination_number": 2.85, "oxygen_bond_angstrom": 1.37, "share_of_its_oxygens_on_Si": 0.0, "share_of_its_oxygens_on_Hf": 0.4}, "Dy": {"effective_coordination_number": 5.67, "oxygen_bond_angstrom": 2.298, "share_of_its_oxygens_on_Si": 0.37, "share_of_its_oxygens_on_Hf": 0.56}}, "Si_O_Si_bridges": 43, "oxygens_on_one_Si": 9, "O_O_bonds": 0}, "structure_from_the_learned_potentials": {"cell_angstrom": [10.5, 10.5, 29.0], "elements": "O Si O O Si O O O O O O O Si Si O O Si Si O O Si O O O O O O Si Si O Si Si O Si Si Si O Si O O O Si Si O O O O O Si Si O O Si Si O O O O O O Si O O O O Si O O O O Si O O O O Hf O O Hf O O O O O O O Hf O O O O O O Hf O O O O Hf O O O Hf Hf O O Hf Hf O O O O O O O O Hf O Hf O Hf Hf O Hf O Hf O Hf O Hf Hf O Hf O O Hf O Hf Hf O O Hf O Hf O O O Dy O O B Dy O Dy O Dy O Dy Dy B O O O O", "tags": "11101010001001110000010010011111101100010101111100010010000101001011001012222211221111222121212211221211112221111112122212222121211121212221121111111111111111111111", "positions_angstrom": [[1.907, 2.814, 9.452], [3.159, 5.072, 13.846], [10.269, 1.581, 10.25], [10.174, 3.996, 5.193], [7.733, 2.322, 13.252], [6.128, 1.006, 5.671], [7.971, 1.792, 11.762], [4.032, 7.667, 8.295], [0.287, 7.834, 7.509], [8.171, 8.088, 7.859], [4.906, 0.167, 12.722], [9.475, 1.37, 5.585], [5.433, 10.312, 6.566], [3.207, 3.702, 9.35], [9.956, 8.466, 9.808], [9.355, 10.12, 11.645], [9.619, 8.668, 8.259], [2.504, 10.096, 6.827], [2.319, 4.42, 5.572], [2.261, 8.677, 6.025], [0.765, 8.012, 5.965], [6.947, 6.982, 9.956], [1.303, 0.606, 6.454], [10.314, 9.224, 5.354], [8.614, 7.654, 11.92], [5.412, 8.695, 6.248], [7.575, 3.194, 5.495], [2.224, 7.534, 11.954], [4.661, 9.287, 11.914], [4.04, 3.977, 10.613], [7.09, 7.25, 11.556], [8.907, 0.915, 10.776], [10.234, 4.184, 9.784], [4.936, 7.294, 6.991], [6.327, 5.007, 13.637], [0.568, 2.958, 10.455], [6.409, 2.52, 7.798], [6.594, 1.3, 8.859], [6.242, 6.45, 7.438], [5.606, 1.698, 10.085], [8.523, 5.543, 8.417], [9.827, 8.584, 11.416], [10.264, 0.127, 6.238], [8.006, 0.783, 9.452], [1.329, 5.835, 18.123], [3.418, 8.451, 12.576], [4.769, 5.405, 13.862], [6.026, 8.395, 12.004], [9.132, 2.937, 5.902], [0.816, 5.0, 5.826], [6.099, 10.469, 8.048], [2.436, 7.633, 10.311], [6.217, 2.586, 6.172], [9.75, 4.507, 8.291], [2.421, 6.098, 12.731], [9.269, 3.171, 7.506], [0.504, 5.069, 7.424], [4.152, 6.164, 6.114], [0.719, 6.55, 5.261], [4.262, 9.482, 10.342], [3.755, 4.588, 6.345], [6.451, 3.437, 13.007], [2.544, 9.824, 8.419], [3.454, 4.271, 7.908], [0.7, 8.11, 12.149], [7.463, 6.754, 8.43], [6.827, 5.91, 12.396], [9.096, 2.858, 13.895], [3.888, 0.28, 6.425], [4.923, 3.544, 5.846], [3.282, 8.659, 9.338], [9.679, 10.195, 7.701], [1.05, 3.01, 18.64], [2.786, 2.518, 21.786], [0.06, 2.51, 21.981], [4.19, 7.76, 22.277], [2.818, 0.762, 23.738], [8.07, 0.762, 23.738], [0.109, 7.64, 18.243], [2.443, 1.412, 15.682], [0.054, 6.007, 21.986], [8.064, 4.261, 23.752], [3.5, 4.286, 20.047], [4.698, 1.269, 16.401], [1.643, 0.619, 19.334], [9.882, 0.875, 16.358], [9.437, 4.257, 22.277], [2.814, 4.259, 23.747], [0.38, 0.755, 23.796], [8.696, 4.275, 20.181], [2.778, 6.004, 21.789], [6.12, 2.754, 18.756], [8.028, 6.005, 21.791], [5.485, 7.696, 18.414], [8.037, 2.521, 21.791], [0.061, 9.505, 21.978], [6.606, 5.997, 18.136], [9.173, 6.178, 17.966], [1.528, 2.51, 23.369], [8.067, 7.758, 23.742], [4.064, 7.754, 20.141], [5.626, 7.765, 23.807], [1.643, 4.224, 16.984], [10.417, 1.196, 18.391], [9.758, 9.661, 18.392], [1.498, 7.791, 19.892], [4.19, 4.261, 22.276], [6.779, 2.513, 23.374], [5.307, 9.509, 21.985], [8.928, 2.562, 18.117], [9.322, 0.93, 20.134], [9.351, 7.674, 20.081], [1.895, 8.716, 17.631], [7.108, 0.574, 16.893], [3.034, 3.488, 13.567], [0.376, 7.758, 23.801], [8.004, 6.095, 19.58], [5.63, 0.761, 23.799], [9.442, 7.756, 22.274], [5.623, 4.261, 23.805], [8.087, 9.365, 19.681], [4.196, 0.763, 22.273], [2.815, 7.758, 23.744], [6.774, 6.01, 23.377], [5.311, 2.514, 21.984], [7.805, 2.482, 19.734], [5.304, 6.013, 21.99], [2.746, 9.397, 19.419], [2.785, 9.508, 21.788], [2.765, 6.2, 19.625], [8.712, 9.687, 16.448], [6.875, 0.467, 19.738], [1.527, 9.505, 23.369], [7.578, 8.889, 15.053], [8.037, 9.508, 21.789], [2.754, 2.462, 19.631], [0.373, 4.257, 23.803], [9.447, 0.757, 22.271], [6.777, 9.51, 23.371], [4.08, 0.963, 19.978], [3.351, 9.716, 15.113], [1.523, 6.005, 23.373], [7.459, 8.645, 17.827], [5.57, 0.899, 18.295], [3.846, 6.525, 17.973], [4.481, 9.562, 18.292], [5.348, 7.937, 16.273], [0.932, 2.46, 13.949], [1.691, 0.421, 13.742], [7.218, 5.058, 14.97], [2.502, 0.232, 14.782], [3.188, 7.701, 16.161], [6.769, 7.804, 20.05], [8.411, 2.519, 16.036], [0.257, 3.573, 15.876], [7.695, 6.821, 16.273], [9.827, 8.006, 16.348], [4.748, 2.294, 11.921], [5.728, 10.096, 15.087], [3.479, 1.825, 16.477], [2.575, 5.454, 15.362], [0.93, 3.2, 11.949], [7.096, 1.368, 14.374], [3.234, 2.827, 17.422]]}, "structure_after_r2SCAN": {"cell_angstrom": [10.5, 10.5, 29.0], "elements": "O Si O O Si O O O O O O O Si Si O O Si Si O O Si O O O O O O Si Si O Si Si O Si Si Si O Si O O O Si Si O O O O O Si Si O O Si Si O O O O O O Si O O O O Si O O O O Si O O O O Hf O O Hf O O O O O O O Hf O O O O O O Hf O O O O Hf O O O Hf Hf O O Hf Hf O O O O O O O O Hf O Hf O Hf Hf O Hf O Hf O Hf O Hf Hf O Hf O O Hf O Hf Hf O O Hf O Hf O O O Dy O O B Dy O Dy O Dy O Dy Dy B O O O O", "tags": "11101010001001110000010010011111101100010101111100010010000101001011001012222211221111222121212211221211112221111112122212222121211121212221121111111111111111111111", "positions_angstrom": [[2.067, 2.864, 9.536], [3.221, 5.218, 13.597], [10.41, 1.594, 9.876], [10.174, 3.996, 5.193], [7.86, 2.638, 12.935], [6.128, 1.006, 5.671], [8.356, 2.233, 11.471], [4.032, 7.667, 8.295], [0.287, 7.834, 7.509], [8.171, 8.088, 7.859], [4.827, 0.262, 12.596], [9.475, 1.37, 5.585], [5.433, 10.312, 6.566], [3.332, 3.775, 9.388], [10.008, 8.576, 9.797], [9.512, 10.38, 11.587], [9.619, 8.668, 8.259], [2.504, 10.096, 6.827], [2.319, 4.42, 5.572], [2.261, 8.677, 6.025], [0.765, 8.012, 5.965], [6.963, 7.059, 9.948], [1.303, 0.606, 6.454], [10.314, 9.224, 5.354], [8.603, 7.998, 11.861], [5.412, 8.695, 6.248], [7.575, 3.194, 5.495], [2.184, 7.61, 11.871], [4.612, 9.352, 11.862], [4.211, 4.096, 10.604], [7.138, 7.467, 11.511], [9.068, 1.083, 10.591], [10.308, 4.21, 9.761], [4.936, 7.294, 6.991], [6.382, 5.194, 13.469], [0.636, 2.946, 10.375], [6.409, 2.52, 7.798], [6.594, 1.3, 8.859], [6.242, 6.45, 7.438], [5.648, 1.713, 10.109], [8.523, 5.543, 8.417], [9.884, 8.816, 11.386], [10.264, 0.127, 6.238], [8.015, 0.78, 9.422], [1.534, 6.448, 17.699], [3.396, 8.476, 12.558], [4.818, 5.556, 13.459], [5.997, 8.51, 11.976], [9.132, 2.937, 5.902], [0.816, 5.0, 5.826], [6.099, 10.469, 8.048], [2.375, 7.693, 10.248], [6.217, 2.586, 6.172], [9.75, 4.507, 8.291], [2.365, 6.115, 12.484], [9.269, 3.171, 7.506], [0.504, 5.069, 7.424], [4.152, 6.164, 6.114], [0.719, 6.55, 5.261], [4.246, 9.491, 10.294], [3.755, 4.588, 6.345], [6.576, 3.73, 12.691], [2.544, 9.824, 8.419], [3.454, 4.271, 7.908], [0.714, 8.267, 12.138], [7.463, 6.754, 8.43], [7.069, 6.189, 12.444], [9.032, 3.226, 13.835], [3.888, 0.28, 6.425], [4.923, 3.544, 5.846], [3.272, 8.67, 9.306], [9.679, 10.195, 7.701], [1.241, 3.594, 18.27], [3.026, 3.151, 21.3], [0.3, 3.143, 21.494], [4.43, 8.393, 21.79], [3.058, 1.394, 23.251], [8.31, 1.395, 23.251], [0.326, 8.218, 17.778], [2.505, 1.657, 15.659], [0.294, 6.64, 21.499], [8.304, 4.894, 23.266], [3.714, 4.887, 19.561], [4.885, 1.846, 15.886], [1.887, 1.185, 18.816], [9.996, 1.448, 15.8], [9.677, 4.89, 21.79], [3.054, 4.892, 23.26], [0.619, 1.388, 23.31], [8.936, 4.884, 19.683], [3.017, 6.637, 21.303], [6.622, 3.302, 17.884], [8.267, 6.637, 21.304], [5.709, 8.244, 17.98], [8.276, 3.153, 21.304], [0.3, 10.138, 21.491], [6.813, 6.54, 17.745], [9.383, 6.756, 17.5], [1.768, 3.142, 22.882], [8.306, 8.391, 23.255], [4.281, 8.359, 19.663], [5.865, 8.397, 23.32], [1.902, 4.774, 16.645], [10.676, 1.767, 17.788], [9.965, 10.269, 17.872], [1.708, 8.416, 19.455], [4.43, 4.894, 21.79], [7.018, 3.146, 22.887], [5.546, 10.142, 21.498], [9.22, 3.138, 17.589], [9.584, 1.561, 19.612], [9.577, 8.311, 19.601], [2.146, 9.215, 17.168], [7.233, 0.981, 16.43], [3.056, 3.624, 13.502], [0.615, 8.391, 23.315], [8.244, 6.714, 19.121], [5.87, 1.394, 23.312], [9.682, 8.389, 21.787], [5.863, 4.894, 23.319], [8.3, 9.976, 19.178], [4.436, 1.396, 21.786], [3.054, 8.39, 23.257], [7.014, 6.643, 22.89], [5.551, 3.146, 21.497], [8.122, 3.069, 19.213], [5.543, 6.645, 21.504], [2.96, 9.964, 18.906], [3.024, 10.141, 21.302], [2.964, 6.8, 19.182], [8.952, 10.172, 15.912], [7.097, 1.11, 19.239], [1.766, 10.138, 22.882], [7.779, 9.266, 14.631], [8.276, 10.141, 21.303], [2.927, 3.048, 19.205], [0.612, 4.889, 23.316], [9.687, 1.39, 21.785], [7.016, 10.142, 22.884], [4.352, 1.614, 19.488], [3.585, 10.097, 14.927], [1.762, 6.638, 22.886], [7.722, 9.127, 17.353], [5.733, 1.489, 17.844], [4.085, 7.041, 17.562], [4.743, 10.127, 17.785], [5.586, 8.306, 15.833], [0.797, 2.582, 13.992], [1.649, 0.552, 13.782], [7.14, 5.205, 14.881], [2.581, 0.491, 14.721], [3.395, 8.048, 15.722], [6.986, 8.438, 19.601], [7.987, 3.032, 15.841], [0.591, 4.138, 15.529], [7.864, 7.279, 15.843], [10.113, 8.55, 15.873], [4.854, 2.404, 11.966], [5.86, 10.42, 14.778], [3.632, 2.276, 16.135], [2.831, 5.87, 15.068], [0.838, 3.042, 11.913], [7.026, 1.576, 13.793], [3.477, 3.325, 17.053]]}, "notes_on_the_results": {"known_limit": "Where our DFT code holds a lanthanide's 4f shell in the core, it uses pslibrary's PAW files with an added f projector. That projector was set by agreement with VASP, so a repeat in VASP isn't wholly independent. "}, "run_times": ["melt and quench of 2 cells with the learned potential PET-MAD, 64 runs (164 atoms): 3,274 to 5,510 s each on 4 vCPUs (AMD EPYC).", "r²SCAN relaxation in our DFT code, 128 runs (164 atoms): 138 to 979 s each on 16 vCPUs (AMD EPYC, Intel Xeon).", "HSE06 single point in our DFT code, 4 runs (164 atoms): 504 to 807 s each on 16 vCPUs (AMD EPYC)."]}